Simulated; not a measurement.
{"formula": "Ru3Al2B2", "space_group": "Cmmm", "property": "surface energy and work function", "of": {"face": "(0 1 0)", "termination": "B, with Ru at 0.83 Å beneath it as cut"}, "method": {"name": "r²SCAN on a slab", "program": "dft", "known_error": "In our r²SCAN tests, work functions were 0.2 eV too low on average and up to 0.7 (37 faces of 16 crystals), and five elements' mean surface energies within 21% of measurement; compounds' are untested."}, "notes": ["The surface stress is rough: in our test on one face of a metal, it went from 0.8 to 1.9 N/m with the mesh and the thickness.", "The cut breaks 45.3 Ru–B (2.33 Å), 22.7 B–B (1.80 Å) and 22.7 Ru–Ru (3.05 Å) bonds per nm², for the two new faces together.", "The slab is bare and stoichiometric. A learned potential (PET-OMat) chose its cut and starting positions, from which r²SCAN relaxed it. A reconstruction may have been missed, and no other thickness was tried."], "values": {"surface_energy_J_per_m2": 2.08, "work_function_eV": 5.12, "tensile_surface_stress_averaged_over_directions_N_per_m": 6.3, "outer_atoms_move_out_from_slab_middle_A": {"B": -0.17}}, "structure": {"cell": {"a": 3.022, "b": 17.645, "c": 2.921}, "sites": [["Ru", "2a", 0, 0, 0], ["Ru", "4i", 0, 0.1749, 0], ["Al", "4j", 0, 0.4211, 0.5], ["B", "4j", 0, 0.2779, 0.5]], "relaxed_in": "r²SCAN", "starting_structure": "a calculated one from the Materials Project", "slab": {"atoms": 14, "thickness_A": 17.6, "surface_cell": {"a": 2.92, "b": 3.02, "gamma": 90.0}}}, "ground_state": {"method": "r²SCAN", "program": "dft", "energy_above_hull_meV_per_atom": 81, "magnetic_order": "none"}, "run_times": {"this_property": ["The learned potential PET-OMat, first guess at the structure, which DFT may not use (7 atoms): 7 s on 4 vCPUs (Intel Xeon).", "The learned potential PET-OMat, screening and relaxations of candidate slabs, 3 runs (at most 112 atoms): from 30 s (1 face) to 3.7 min (13 faces) on 16 vCPUs (AMD EPYC), summing to 4.8 min.", "r²SCAN relaxation in a fixed cell, 3 runs (cell with vacuum): from 13 s (14 atoms, 156 k-points, 6 steps) to 54 s (35 atoms, 45 k-points, 6 steps) on 16 vCPUs (AMD EPYC), summing to 95 s.", "r²SCAN single point, 6 runs: from 12 s (7 atoms, 2,736 k-points) to 46 s (35 atoms, 91 k-points, cell with vacuum) on 16 vCPUs (AMD EPYC), summing to 2.5 min.", "Together these used 2.4 vCPU-hours.", "These runs were for 3 cuts of its faces together."]}}